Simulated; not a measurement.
{"formula": "SnAs2Te4", "space_group": "R-3m", "property": "band gap", "method": {"name": "HSE06, without phonons or spin–orbit coupling, but for the values that name the coupling", "program": "dft"}, "notes": ["HSE06's band edges were sought on its k-mesh, at points where the ground state's bands lie at or near their edges, and where its own levels pointed to a narrower gap. So a place that symmetry doesn't fix is usually taken from those bands, and is only rough.", "The change that spin–orbit coupling makes to the gap is from HSE06 made self-consistent with it.", "The gap with the coupling is the one to compare with measurement.", "In our tests on 16 gaps under 4 eV, HSE06 with the coupling was 0.2 eV narrower than measured on average, and it can be 1 eV narrower in an ionic crystal.", "Coordinates of k are in the reciprocal axes of the conventional cell.", "The remaining notes are on the crystal's structure and ground state.", "The ground state's two gaps alone don't show whether spin–orbit coupling has inverted the bands."], "caution": "Some of these results are doubtful; see the notes after them.", "structure": {"cell": {"a": 4.167, "c": 40.628}, "sites": [["Sn", "3a", 0, 0, 0], ["As", "6c", 0, 0, 0.4265], ["Te", "6c", 0, 0, 0.1304], ["Te", "6c", 0, 0, 0.2852]], "relaxed_in": "r²SCAN+rVV10", "starting_structure": "a calculated one from the Alexandria database"}, "values": {"band_gap_eV": 0.42, "gap_type": "indirect", "valence_top_at": "near k = (0.15, 0, 0.76)", "conduction_bottom_at": "near k = (0, 0.07, 0.41)", "least_direct_gap_eV": 0.5, "least_direct_gap_at": "near k = (0.15, 0, 0.74)", "band_gap_with_spin_orbit_eV": 0.21, "least_direct_gap_with_spin_orbit_eV": 0.43}, "ground_state": {"method": "r²SCAN+rVV10", "program": "dft", "energy_above_hull_meV_per_atom": 30, "band_gap_eV": 0.25, "band_gap_with_spin_orbit_eV": 0.1, "magnetic_order": "none"}, "notes_on_the_results": {"notes": ["At their nearest, the two edges' k-points lie 0.22 Å⁻¹ apart.", "In so narrow a gap the coupling may have inverted the bands, which this calculation doesn't check."], "on_the_method": {"known_error": "In our tests on 27 semiconductors to which it gave under 1 eV, HSE06 missed the measured gap by 0.2 eV on average."}}, "run_times": {"this_property": ["HSE06 single point with band energies, 4 runs (7 atoms, 100 k-points): from 26 s (bands at 12 k-points) to 44 s (bands at 11 k-points) on 16 vCPUs (AMD EPYC), summing to 2.2 min.", "HSE06+SOC single point with band energies, 3 runs (7 atoms, 100 k-points): from 2.3 min (bands at 4 k-points) to 2.7 min (bands at 19 k-points) on 32 vCPUs (AMD EPYC), summing to 7.5 min.", "Together these used 4.6 vCPU-hours."]}}